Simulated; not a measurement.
{"title": "On bare anatase TiO₂(101), one Ti atom takes 1 OCH₃", "sort": "removal by an acid", "process": "A model of a step in thermal atomic layer etching. Materials and reagents are varied systematically, so this pair needn't be a known or workable etch.", "surface": "bare anatase TiO₂(101). The reacting atom is one of the top Ti atoms, chosen for its low coordination. It starts with 5 O as neighbours.", "notation": "Each energy is that of its equation's right side less the left, so it's negative where energy is released. What isn't in square brackets is a gas.", "series": [{"series": "On oxides, a metal atom takes 1 OCH₃", "what_changes": "the surface", "here": "bare anatase TiO₂(101)"}, {"series": "On bare anatase TiO₂(101), one Ti atom takes 1 of an anionic ligand", "what_changes": "the ligand", "here": "OCH₃"}, {"series": "On bare anatase TiO₂(101), one Ti atom takes one OCH₃ after another", "what_changes": "their number", "here": 1}], "method": {"slab": "The slab was cut from the bulk crystal, with 4 corrugated layers, of which the lowest is held. Its back is bare and relaxed. For this record DFT relaxed all but the 48 held atoms of the slab's 192 (Ti₆₄O₁₂₈), in a periodic cell of 12.73 by 12.73 Å at 107° (1.55 nm²) that is 32.5 Å high.", "dft": "Plane-wave PAW DFT in our DFT code, with a cutoff of 570 eV (around which the plane waves fade out), the Γ point alone, Gaussian smearing of 0.02 eV and a dipole correction. Each gas is one molecule in a box, at the same cutoff. Structures were converged on r²SCAN+rVV10's own forces, to 0.03 eV/Å unless a doubt says otherwise, by our optimiser, in which a learned potential only chooses the next point. Each energy is then a single point with a search for lower electronic states, magnetic ones included. The values in HSE06-D3(BJ), rev-vdW-DF2, RPBE and ωB97M-V are such single points on r²SCAN+rVV10's structures, and not those methods' own minima or saddles. RPBE has no dispersion term, so can put a state that dispersion binds, as it does a large adsorbed molecule, far too high.", "search": "Each changed surface was searched with the potential PET-MAD-S 1.6, learned from r²SCAN without spin, with D3(BJ) added, in 432 relaxations from random starts, short hot dynamics, ligands placed anew, hops of anions and hops of protons. Only forms in which every ligand is whole and bonded to the reacting atom, and no other metal atom has moved by over 1.6 Å, were counted. Those counts include a deeper search, from new starts and with more moves of anions, for the surface with 1 OCH₃ on its Ti atom and 1 H on its O atoms. Molecules' shapes and spins were searched with the learned potential OrbMol-v2. DFT relaxed the lowest one or few of each, and its own lowest is given. A lower form may exist."}, "known_errors": ["This sort missed our check against whether acetylacetone etches oxide powders continuously, a little or not at all, which tests only an order. Over 9 cases, the energy of an atom's whole removal from one flat face in r²SCAN+rVV10 put 7 of 20 like pairs (35%) in the measured order, where the mark was 75% and chance gives 50%. So these energies alone don't tell which oxides an acid etches. No other acid was tested. Split afterwards, 4 of 6 pairs of one valence were right, but only 3 of the other 14. The likely reason is that these energies lack the entropy of the gas that is used up, and so favour a metal that takes more ligands.", "A search with twice the effort and another seed led DFT to a form of one of the changed surfaces over 0.1 eV lower in 11 of 46 repeated cases (by up to 1.33 eV). Those repeats were made without any deeper search. On halides, slabs with 1.5 to 2.1 times the atoms changed 12 cases' energies by 0.076 eV on average (2.1% of their mean size), and by at most 0.22. VASP, on the same structures and where it found the same total moments, changed 26 cases' energies by 0.035 eV on average (1.3% of their mean size), and by at most 0.18. A finer k-mesh changed 24 cases' energies by 0.007 eV on average (0.2% of their mean size), and by at most 0.08.", "With two or more ligands on the atom, one search alone can miss a far lower form. ", "Molecules and crystals passed our check of the changes between like cases, against measured or tabulated enthalpies, which include the vibrations that these energies lack. r²SCAN+rVV10's mean errors, with their shares of the enthalpies' mean size, were 0.17 eV (5%) for 19 sublimations of halides, 0.10 eV (9%) for 13 gaseous dimers and adducts, 0.31 eV (33%) for 9 gas reactions that each exchange two to four F for Cl (half of it from InF₃ alone) and 0.33 eV (35%) for 4 reactions that form gaseous acetylacetonates. In the first two groups its values mostly lie above the enthalpies. On r²SCAN+rVV10's structures the four shares were 4, 8, 50 and 52% in HSE06-D3(BJ); 11, 10, 39 and 46% in rev-vdW-DF2; 43, 42, 41 and 53% in RPBE; 4, 5, 35 and 24% in ωB97M-V.", "Energies are electronic ones, extrapolated to no smearing, with no zero-point, thermal or entropy terms and no spin–orbit coupling. They hold for this slab and coverage, and the slab's size wasn't varied for this case.", "These are differences between minima. No barrier was calculated, nor any decomposition of the ligands, and each gas is the one written molecule, though some would condense or form larger ones."], "values": [{"quantity": "energy to take up the last ligand from its acid", "definition": "[the starting surface] + CH₃OH → [the surface with 1 OCH₃ on its Ti atom and 1 H on its O atoms]", "eV": {"r²SCAN+rVV10": -0.97, "HSE06-D3(BJ)": -0.94, "rev-vdW-DF2": -0.83, "RPBE": -0.22, "ωB97M-V": -0.94}, "agreement": "The 4 methods with dispersion agree on the sign, and span 0.14 eV, or 14% of r²SCAN+rVV10's value. RPBE, without dispersion, has the same sign as r²SCAN+rVV10."}], "states": {"about": "All of these are r²SCAN+rVV10's, unless a key names another method. An atom's number is its place in the cell, and a bonded neighbour is any atom within about 1.3 times the sum of the covalent radii. A slab's gap and edges are those of the whole thin slab at its k-points, surface states and underside included, so they aren't the material's own. The dipole is the whole cell's, and is positive where its positive end is on top. Numbers differ from state to state. Positions are those of the reacting atom, its ligands and their bonded neighbours, or of the atoms around a vacancy, with the vacuum along +z.", "each": [{"state": "the starting surface", "formula": "Ti₆₄O₁₂₈", "bonded_neighbours_Å": {"Ti181": "O149 1.77, O189 1.82, O173 1.97, O175 1.97, O164 2.03"}, "bonds_that_tie_it_to_the_surface_Å": {"Ti181": [1.77, 1.82, 1.97, 1.97, 2.03]}, "bader_charges_e": {"Ti181": 2.29}, "gap_eV": {"r²SCAN+rVV10": 2.84, "HSE06-D3(BJ)": 3.98}, "band_edges_from_the_vacuum_eV": {"r²SCAN+rVV10": {"highest_filled": -7.83, "lowest_empty": -4.99}, "HSE06-D3(BJ)": {"highest_filled": -8.55, "lowest_empty": -4.58}}, "dipole_e_Å": 0.01, "positions_Å": "O149 4.03 8.75 16.42; O164 6.37 7.03 17.39; O173 4.08 6.37 18.14; O175 6.32 9.41 18.14; Ti181 4.79 8.19 17.92; O189 3.51 9.14 18.80"}, {"state": "the surface with 1 OCH₃ on its Ti atom and 1 H on its O atoms", "formula": "Ti₆₄CH₄O₁₂₉", "other_starts_relaxed_by_dft_lie_higher_by_eV": [0.13, 0.18], "bonded_neighbours_Å": {"Ti181": "O193 1.76, O164 1.97, O189 1.98, O175 1.98, O173 1.98, O149 2.16", "H198": "O189 0.96"}, "bonds_that_tie_it_to_the_surface_Å": {"Ti181": [1.97, 1.98, 1.98, 1.98, 2.16]}, "ligands'_bonds_to_metal_atoms_Å": ["OCH₃: O193–Ti181 1.76"], "rise_from_its_starting_place_Å": 0.42, "bader_charges_e": {"Ti181": 2.36, "O193": -1.1, "sum over the ligands": -0.44}, "gap_eV": {"r²SCAN+rVV10": 2.8, "HSE06-D3(BJ)": 3.93}, "band_edges_from_the_vacuum_eV": {"r²SCAN+rVV10": {"highest_filled": -7.23, "lowest_empty": -4.42}, "HSE06-D3(BJ)": {"highest_filled": -7.96, "lowest_empty": -4.04}}, "dipole_e_Å": 0.49, "positions_Å": "O149 3.95 8.81 16.56; O164 6.32 7.07 17.38; O173 4.03 6.34 18.10; O175 6.33 9.47 18.09; Ti181 4.94 8.08 18.35; O189 3.41 9.21 18.93; O193 5.41 7.72 20.00; C194 6.07 7.02 21.01; H195 5.78 5.97 20.99; H196 7.15 7.09 20.85; H197 5.82 7.45 21.98; H198 3.20 9.37 19.85"}, {"state": "CH₃OH", "formula": "CH₄O", "bonded_neighbours_Å": {"H1": "O2 0.96"}, "bader_charges_e": {"H1": 0.56, "O2": -1.11}}]}, "run_times": ["r²SCAN+rVV10 relaxation in our DFT code, with the learned potential PET-MAD choosing the steps, 4 runs (192 to 198 atoms): 134 to 274 s each on 16 vCPUs (AMD EPYC, Intel Xeon).", "r²SCAN+rVV10 single point in our DFT code, with a search for lower electronic states, 4 runs (192 to 198 atoms): 289 to 518 s each on 16 vCPUs (AMD EPYC, Intel Xeon).", "search for low forms with the learned potential PET-MAD and D3(BJ), 4 runs (195 to 198 atoms): 2,550 to 7,698 s each on 16 vCPUs (AMD EPYC).", "search for low forms with the learned potential PET-MAD and D3(BJ) (192 atoms): 4,160 s on 32 vCPUs (AMD EPYC).", "rev-vdW-DF2 single point in our DFT code, with a search for lower electronic states, 2 runs (192 to 198 atoms): 141 to 201 s each on 16 vCPUs (AMD EPYC).", "RPBE single point in our DFT code, with a search for lower electronic states, 2 runs (192 to 198 atoms): 111 s each on 16 vCPUs (Intel Xeon).", "HSE06-D3(BJ) single point in our DFT code, with a search for lower electronic states (192 atoms): 30 s on one H200.", "ωB97M-V single point in our DFT code, with a search for lower electronic states (192 atoms): 55 s on one H200.", "HSE06-D3(BJ) single point in our DFT code, with a search for lower electronic states (198 atoms): 2,482 s on 16 vCPUs (Intel Xeon).", "a run of our DFT code that needed more memory (198 atoms): 1,185 s on 16 vCPUs (AMD EPYC).", "ωB97M-V single point in our DFT code, with a search for lower electronic states (198 atoms): 3,708 s on 32 vCPUs (AMD EPYC 9755).", "search for a molecule's low forms with the learned potential OrbMol-v2 (6 atoms): 9 s on 8 vCPUs (Intel Xeon).", "r²SCAN+rVV10 relaxation of a molecule in our DFT code, with the learned potential OrbMol-v2 choosing the steps (6 atoms): 14 s on 16 vCPUs (AMD EPYC).", "r²SCAN+rVV10 single point of a molecule in our DFT code, with a search for lower electronic states (6 atoms): 38 s on 8 vCPUs (AMD EPYC).", "rev-vdW-DF2 single point of a molecule in our DFT code, with a search for lower electronic states (6 atoms): 20 s on 8 vCPUs (AMD EPYC).", "RPBE single point of a molecule in our DFT code, with a search for lower electronic states (6 atoms): 15 s on 8 vCPUs (AMD EPYC).", "HSE06-D3(BJ) single point of a molecule in our DFT code, with a search for lower electronic states (6 atoms): 24 s on 8 vCPUs (AMD EPYC).", "ωB97M-V single point of a molecule in our DFT code, with a search for lower electronic states (6 atoms): 80 s on 8 vCPUs (AMD EPYC)."]}